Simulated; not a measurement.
{"formula": "PbTe", "space_group": "Fm-3m", "property": "vacancy", "of": {"defect": "Te vacancy", "charge": 0}, "method": {"name": "r²SCAN+rVV10 supercell, relaxed in a fixed cell", "program": "dft", "known_error": "In 25 pure metals the vacancy's energy was 0.3 eV from the measured one on average and up to 1.1 eV off, and five vacancies other than O's in compounds with a gap were 0.2 to 1.1 eV too low; no alloy or metallic compound was checked, and of magnetic compounds only two oxides, whose O vacancies were 0.3 and 0.9 eV too high."}, "notes": ["It is in a supercell of 64 atoms that repeats every 13.0 Å.", "In the compound the chemical potential of Te is at most its element's, and wherever it is lower, the vacancy costs less by as much.", "Only the neutral defect was calculated, though in a crystal with a gap a charged one may cost less.", "The values leave out spin–orbit coupling.", "The remaining notes are on the crystal's structure and ground state.", "The ground state's two gaps alone don't show whether spin–orbit coupling has inverted the bands.", "Without spin–orbit coupling, the gap in r²SCAN+rVV10 of a compound of Pb, Bi or Po can be far wider than the real one, as it is in PbTe and Bi₂Te₃.", "With spin–orbit coupling a gap in r²SCAN+rVV10 is usually too narrow, unless the bands are inverted, so it needn't be nearer the real one than the gap without."], "caution": "Some of these results are doubtful; see the notes after them.", "structure": {"cell": {"a": 6.491}, "sites": [["Pb", "4a", 0, 0, 0], ["Te", "4b", 0.5, 0.5, 0.5]], "relaxed_in": "r²SCAN+rVV10", "starting_structure": "a calculated one from the Materials Project"}, "values": {"formation_energy_with_its_atom_put_in_its_element_eV": 2.41, "element_as": "trigonal Te (space group P3_121)", "change_of_net_moment_muB": 0.0}, "ground_state": {"method": "r²SCAN+rVV10", "program": "dft", "energy_above_hull_meV_per_atom": 0, "magnetic_order": "none"}, "notes_on_the_results": {"notes": ["With no atom moved, it would take 2.81 eV in a run without spin, and perhaps far less with spin.", "Relaxing moves the nearest atoms: 6 Pb by between 0.46 Å inwards and 0.16 Å outwards.", "The crystal's gap in r²SCAN+rVV10 is 1.02 eV, and the vacancy leaves no level deep in it, and no free electrons or holes. Its filled levels lie up to about 0.1 eV above the valence band, so any electrons that it frees lie there or lower.", "A learned potential (PET-OMat) gave DFT its first guess. It also pushed the atoms around this vacancy to look for other minima, and the lowest that it reached in that way led DFT to the form that counts. Such a search can miss a still lower one. Also relaxed: the same site from its first guess, 0.33 eV higher (its largest move is Pb's 0.12 Å and its highest filled level lies about 0.5 eV above the valence band).", "The remaining notes are on the crystal's structure and ground state.", "The crystal's relaxation moved far from the starting structure.", "The crystal's relaxation began in space group Pnma with 8 atoms in the primitive cell, and ended within 0.03 Å of the higher symmetry of space group Fm-3m."]}, "run_times": {"this_property": ["The learned potential PET-OMat, relaxations of a supercell with a vacancy (63 atoms, 1 defect position): 50 s on 16 vCPUs (AMD EPYC).", "r²SCAN+rVV10 relaxation in a fixed cell, 3 runs (4 k-points): from 21 s (63 atoms, 4 steps) to 44 s (64 atoms, 5 steps) on 16 vCPUs (AMD EPYC), summing to 98 s.", "r²SCAN+rVV10 single point, 5 runs (63 atoms): from 29 s (4 k-points, spin-polarised) to 69 s (3×3×3 k-mesh) on 16 vCPUs (AMD EPYC), summing to 3.4 min.", "r²SCAN+rVV10 single point, 3 runs: from 3 s (2 atoms, 128 k-points) to 45 s (63 atoms, 4 k-points) on 4 vCPUs, summing to 54 s.", "Together these used 97 vCPU-minutes.", "Its runs, timed or not, include those on the perfect crystal, but not any shared ones behind its element's energy."]}}